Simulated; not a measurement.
{"formula": "Ag3(CO3)2", "space_group": "P-1", "property": "magnetic ground state among collinear orders", "method": {"name": "r²SCAN+rVV10", "program": "dft", "known_error": "On insulators without a U in our tests, it told rightly whether a magnet has a net moment or is an antiferromagnet in 124 of 135, missed measured ordered moments by 0.4 μB on average, and gave an order to 9 of 22 that really have none. Its competing phases and elements may have used any of our builds. Put on one zero, their energies agreed within 0.13 meV per atom in nine of ten, but about one magnetic run in fifty ended in another state."}, "notes": ["The moments are spins alone, and a site's is that within a sphere whose radius is about 0.4 of its atom's shortest bond.", "A label such as Ag1 counts that element's sites, in the structure's order."], "caution": "Some of these results are doubtful; see the notes after them.", "structure": {"cell": {"a": 3.222, "b": 4.6, "c": 9.381, "alpha": 92.88, "beta": 92.86, "gamma": 91.67}, "sites": [["Ag", "1a", 0, 0, 0], ["Ag", "2i", 0.2352, 0.2026, 0.5803], ["C", "2i", 0.2054, 0.2626, 0.2467], ["O", "2i", 0.0089, 0.0098, 0.2387], ["O", "2i", 0.2937, 0.3707, 0.1301], ["O", "2i", 0.3047, 0.3916, 0.3686]], "relaxed_in": "r²SCAN+rVV10", "starting_structure": "a calculated one from the Alexandria database"}, "values": {"magnetic_order": "antiferromagnetic", "kind_of_order_is_decided_in_this_method": true, "net_moment_μB_per_formula_unit": 0.0, "site_moments_μB": {"Ag1": [0.3, -0.3], "O2": [0.08, -0.08], "O1": [0.08, -0.08]}, "list_of_orders": [{"order": "the ground state's order (spins opposed in all of the Ag1–Ag1 pairs at 3.22 Å, all at 4.60 Å and all at 9.38 Å)", "energy_meV_per_magnetic_atom": -16.5}, {"order": "spins opposed in none of the Ag1–Ag1 pairs at 3.22 Å, none at 4.60 Å and all at 9.38 Å", "energy_meV_per_magnetic_atom": -15.3}, {"order": "spins opposed in all of the Ag1–Ag1 pairs at 3.22 Å, none at 4.60 Å and all at 9.38 Å", "energy_meV_per_magnetic_atom": -12.9}, {"order": "spins opposed in none of the Ag1–Ag1 pairs at 3.22 Å, all at 4.60 Å and all at 9.38 Å", "energy_meV_per_magnetic_atom": -12.5}, {"order": "parallel spins", "energy_meV_per_magnetic_atom": 0}]}, "ground_state": {"method": "r²SCAN+rVV10", "program": "dft", "energy_above_hull_meV_per_atom": 24}, "notes_on_the_results": {"notes": ["By their coarse meshes of k-points, the list's energies can be several meV off.", "The crystal's relaxation began in space group C2/m with 11 atoms in the primitive cell, and didn't keep that symmetry.", "Spins are opposed in all of the Ag1–Ag1 pairs at 3.22 Å and in all at 4.60 Å. The spins form alternating (−1 1 1) layers, 2.6 Å apart.", "This is the lowest state found from 21 collinear starts. The list's distances and energies, per magnetic atom, are from rougher runs with fewer k-points, on one structure close to the final one. With the two compared states relaxed and with the full k-points, this state lies 15.6 meV per magnetic atom below parallel spins. The list leaves out further states. The atoms that count as magnetic here are 1/3 of the Ag.", "By our own fit to the orders' energies, the couplings compete. So a non-collinear order, which this search leaves out, may be lower.", "In r²SCAN+rVV10, a gap as narrow as this crystal's is often half the real one, or less."]}}